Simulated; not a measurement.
{"formula": "CsCdScO3", "space_group": "Cmcm", "property": "effective masses", "method": {"name": "r²SCAN without spin–orbit coupling or phonons, as the bare bands' conductivity masses, averaged over each edge's carriers at 300 K", "program": "The DFT code and BoltzTraP2 26.3.1", "known_error": "In our tests against HSE06 with spin–orbit coupling, r²SCAN's mean masses were 8% off for the electrons of 12 semiconductors and 13% off for the holes of nine, which were mostly too light."}, "notes": ["A carrier's mass is the harmonic mean over directions.", "The distance to the next band is the least at one k-point, among the states within 0.1 eV of the edge.", "Coordinates of k are in the reciprocal axes of the conventional cell.", "The remaining notes are on the crystal's structure and ground state.", "The gap in r²SCAN is typically 20 to 30% too narrow, by our tests."], "values": {"electron_mass_mₑ": 0.48, "electron_masses_by_direction_mₑ": {"along b": 0.4, "along a": 0.46, "along c": 0.64}, "electron_density_of_states_mass_mₑ": 0.48, "effective_density_of_conduction_states_at_300_K_per_cm3": 8.3e+18, "conduction_bottom_at": "Γ", "distance_to_the_next_conduction_band_eV": 1.92, "hole_mass_mₑ": 1.6, "hole_masses_by_direction_mₑ": {"along a": 1.1, "along c": 1.3, "along b": 9.0}, "hole_density_of_states_mass_mₑ": 5.0, "effective_density_of_valence_states_at_300_K_per_cm3": 2.8e+20, "valence_top_at": "near k = (0, 1, 0.18)", "distance_to_the_next_valence_band_eV": 0.0}, "structure": {"cell": {"a": 5.956, "b": 11.176, "c": 5.93}, "sites": [["Cs", "4c", 0, 0.2428, 0.25], ["Cd", "4c", 0, 0.926, 0.25], ["Sc", "4c", 0, 0.5587, 0.25], ["O", "4c", 0, 0.7305, 0.25], ["O", "8e", 0.2683, 0, 0]], "relaxed_in": "r²SCAN", "starting_structure": "a calculated one from the Alexandria database"}, "ground_state": {"method": "r²SCAN", "program": "dft", "energy_above_hull_meV_per_atom": 10, "magnetic_order": "none"}, "run_times": {"this_property": ["r²SCAN single point with band energies, 2 runs (12 atoms, 48 k-points): 10 s (bands at 1 k-point) and 22 s (bands at 58 k-points) on 4 vCPUs (Intel Xeon).", "r²SCAN single point with band energies, 5 runs (12 atoms, 48 k-points): from 9 s (bands at 274 k-points) to 17 s (bands at 255 k-points) on 16 vCPUs (Intel Xeon), summing to 66 s.", "BoltzTraP2, band interpolation and Boltzmann transport (12 atoms, 6 bands, 728 irreducible k-points): 30 s on 4 vCPUs (AMD EPYC).", "Together these used 22 vCPU-minutes."]}}